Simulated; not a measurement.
{"formula": "C15H12N2OS", "space_group": "P-1", "property": "band gap", "method": {"name": "HSE06, without phonons or spin–orbit coupling, but for the values that name the coupling", "program": "dft", "known_error": ""}, "notes": ["Coordinates of k are in the reciprocal axes of the conventional cell."], "structure": {"cell": {"a": 6.382, "b": 9.5, "c": 10.118, "alpha": 85.35, "beta": 87.76, "gamma": 78.94}, "sites": [["C", "2i", 0.06, 0.3266, 0.0744], ["C", "2i", 0.1074, 0.2438, 0.9662], ["C", "2i", 0.0796, 0.16, 0.556], ["C", "2i", 0.0763, 0.9674, 0.725], ["C", "2i", 0.1422, 0.9837, 0.2519], ["C", "2i", 0.1388, 0.7923, 0.4204], ["C", "2i", 0.1523, 0.599, 0.5925], ["C", "2i", 0.1749, 0.4294, 0.2766], ["C", "2i", 0.1898, 0.2372, 0.4539], ["C", "2i", 0.1869, 0.0382, 0.6291], ["C", "2i", 0.2231, 0.3453, 0.1556], ["C", "2i", 0.2509, 0.864, 0.3242], ["C", "2i", 0.3178, 0.1802, 0.9375], ["C", "2i", 0.4337, 0.2842, 0.1242], ["C", "2i", 0.4815, 0.2021, 0.0156], ["H", "2i", 0.0191, 0.7712, 0.0968], ["H", "2i", 0.0715, 0.5331, 0.2531], ["H", "2i", 0.1035, 0.6222, 0.9038], ["H", "2i", 0.1582, 0.8729, 0.7821], ["H", "2i", 0.2277, 0.0412, 0.1777], ["H", "2i", 0.3231, 0.4453, 0.3178], ["H", "2i", 0.3526, 0.1138, 0.8544], ["H", "2i", 0.355, -0.0007, 0.6078], ["H", "2i", 0.4012, 0.6382, 0.4749], ["H", "2i", 0.4207, 0.826, 0.3095], ["H", "2i", 0.3543, 0.8467, 0.007], ["H", "2i", 0.4415, 0.6991, 0.8124], ["O", "2i", 0.3807, 0.2067, 0.4276], ["N", "2i", 0.0622, 0.3542, 0.3822], ["N", "2i", 0.2425, 0.6738, 0.4948], ["S", "2i", 0.3005, 0.4567, 0.6758]], "relaxed_in": "r²SCAN+rVV10", "starting_structure": "a measured one from the Crystallography Open Database"}, "values": {"band_gap_eV": 3.59, "gap_type": "indirect", "valence_top_at": "zone-boundary point k = (0, 0.5, 0.5)", "conduction_bottom_at": "zone-boundary point k = (0.5, 0, 0)", "least_direct_gap_eV": 3.71, "least_direct_gap_at": "zone-boundary point k = (0.5, 0.5, 0)", "band_gap_with_spin_orbit_eV": 3.59}, "ground_state": {"method": "r²SCAN+rVV10", "program": "dft", "energy_above_hull_meV_per_atom": 175, "band_gap_eV": 2.82, "magnetic_order": "none"}, "notes_on_the_results": {"notes": ["Spin–orbit coupling doesn't change the gap in r²SCAN on this structure, and so is taken not to change HSE06's.", "The remaining notes are on the crystal's structure and ground state.", "Its volume ends 6% smaller than in the measured structure from which it began. The calculation leaves out thermal and zero-point expansion."]}, "run_times": {"this_property": ["HSE06 single point with band energies (62 atoms, 18 k-points, bands at 7 k-points): 41 s on 32 vCPUs (Intel Xeon).", "r²SCAN single point, 2 runs (62 atoms): 6 s (18 k-points) and 14 s (72 k-points) on 16 vCPUs (AMD EPYC).", "r²SCAN single point with band energies, 2 runs (62 atoms, 18 k-points): 14 s (bands at 75 k-points) and 16 s (bands at 59 k-points) on 16 vCPUs (AMD EPYC).", "r²SCAN+SOC single point with band energies (62 atoms, 18 k-points, with a search for the band edges over many further k-points): 32 s on 16 vCPUs (Intel Xeon).", "Together these used 44 vCPU-minutes.", "Of these, the runs added for a study of the band edges with spin–orbit coupling (methods run: r²SCAN, r²SCAN+SOC) used 22 vCPU-minutes.", "A calculation may also rest on runs that weren't added for it."]}}